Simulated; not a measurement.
{"formula": "BaYFe2O5", "space_group": "P4/mmm", "property": "surface energy and band edges", "of": {"face": "(1 0 2)", "terminations": ["O, with O at 0.33 Å and O at 1.02 Å beneath it as cut", "O, with O at 0.68 Å and Fe at 0.89 Å beneath it as cut"]}, "method": {"name": "r²SCAN+U (U = 2.5 eV on Fe) on a slab", "program": "dft"}, "notes": ["The cut breaks 18.8 Ba–O (2.78 to 3.05 Å), 7.0 Fe–O (1.99 to 2.03 Å) and 4.7 Y–O (2.42 Å) bonds per nm², for the two new faces together.", "The slab's two sides differ, so its energy and stress are their means, and any pair of numbers is in the order of the terminations.", "With a U, the d or f electrons at a face may have several states, and no other was sought.", "The slab is bare and stoichiometric. A learned potential (PET-OMat) chose its cut.", "The remaining notes are on the crystal's structure and ground state.", "A measured crystal that otherwise matches it is reported with a distortion to a lower symmetry, which the calculated one lacks.", "In our tests on oxides, the gap in r²SCAN with a U missed measured ones by 0.5 eV on average, and was about as often too wide as too narrow.", "r²SCAN+U can choose the wrong magnetic order, or give one to a crystal that really has none."], "caution": "Some of these results are doubtful; see the notes after them.", "values": {"mean_surface_energy_J_per_m2": null, "ionisation_energy_eV": null, "electron_affinity_eV": null}, "structure": {"cell": {"a": 3.931, "c": 7.463}, "sites": [["Ba", "1a", 0, 0, 0], ["Y", "1b", 0, 0, 0.5], ["Fe", "2h", 0.5, 0.5, 0.2726], ["O", "1c", 0.5, 0.5, 0], ["O", "4i", 0, 0.5, 0.312]], "relaxed_in": "r²SCAN+U (U = 2.5 eV on Fe)", "starting_structure": "a calculated one from the Materials Project", "slab": {"atoms": 108, "thickness_A": 16.2, "surface_cell": {"a": 7.86, "b": 11.53, "gamma": 70.1}}}, "ground_state": {"method": "r²SCAN+U", "program": "dft", "energy_above_hull_meV_per_atom": 36, "magnetic_order": "antiferromagnetic"}, "notes_on_the_results": {"notes": ["Those differ slightly, which adds to the error of any difference between the runs, and can by itself fail a check.", "As cut, the slab has an electric field inside, from a polar cut or from charge that passes between its sides, and it wasn't relaxed. Another termination of this face needn't have one. Such a field tilts a slab's levels, and makes its energy depend on its thickness. So its figures are unreliable, and none is given as a value.", "The remaining notes are on the crystal's structure and ground state.", "Another structure of this formula, one from the Materials Project in space group Pmma, lies 17 meV per atom below the crystal.", "The lowest calculated mixture of competing phases rests on the fitted energy of Fe, with which that metal's compounds are usually off by 0.1 eV for each of its atoms, and seldom by over 0.3. Alloys and other metal-rich compounds of Fe are left out in r²SCAN+U, and one of them might lower the mixture."], "on_the_method": {"known_error": "None applies, since it gives no value."}}, "run_times": {"this_property": ["The learned potential PET-OMat, first guess at the structure, which DFT may not use (18 atoms): 9 s on 4 vCPUs (AMD EPYC).", "The learned potential PET-OMat, screening and relaxations of candidate slabs, 6 runs: from 61 s (at most 96 atoms, 1 face) to 5.7 min (at most 96 atoms, 9 faces) on 16 vCPUs (AMD EPYC), summing to 14 min.", "r²SCAN+U relaxation in a fixed cell, 6 runs (spin-polarised, cell with vacuum): from 2.4 min (72 atoms, 9 k-points, 7 steps) to 14 min (144 atoms, 6 k-points, 8 steps) on 16 vCPUs (AMD EPYC), summing to 45 min.", "r²SCAN+U single point, 19 runs (spin-polarised): from 26 s (18 atoms, 192 k-points) to 41 min (108 atoms, 49 k-points, cell with vacuum) on 16 vCPUs, summing to 2.1 h.", "r²SCAN+U single point, 3 runs (18 atoms, spin-polarised): from 28 s (72 k-points) to 36 s (81 k-points) on 4 vCPUs (AMD EPYC), summing to 96 s.", "r²SCAN+U single point (144 atoms, 28 k-points, spin-polarised, cell with vacuum): 17 min on 32 vCPUs (AMD EPYC).", "r²SCAN+U single point with band energies, 3 runs (spin-polarised, cell with vacuum): from 5.7 min (108 atoms, 16 k-points, bands at 15 k-points) to 19 min (144 atoms, 12 k-points, bands at 14 k-points) on 16 vCPUs (AMD EPYC), summing to 35 min.", "r²SCAN+U single point with band energies (18 atoms, 32 k-points, bands at 1 k-point, spin-polarised): 19 s on 4 vCPUs (AMD EPYC).", "HSE06 single point with band energies (18 atoms, 32 k-points, bands at 4 k-points, spin-polarised): 42 s on 16 vCPUs (AMD EPYC).", "HSE06 single point, 3 runs (spin-polarised, cell with vacuum): from 12 min (90 atoms, 3 k-points) to 28 min (90 atoms, 6 k-points) on 16 vCPUs (AMD EPYC), summing to 63 min.", "r²SCAN+U single point (90 atoms, 9 k-points, spin-polarised, cell with vacuum): 20 min on 16 vCPUs (AMD EPYC).", "Together these used 90 vCPU-hours.", "These runs were for 5 cuts of its faces together."]}}